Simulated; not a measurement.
{"formula": "Li2AgAl2", "space_group": "R-3m", "property": "electric field gradients and quadrupole couplings", "method": {"name": "r²SCAN", "program": "dft", "known_error": "In our tests on 74 crystals, 83 quadrupole couplings of various elements lay typically 10% from the measured ones, and within 25% four times in five, though small ones can be far off."}, "notes": ["The gradients are for atoms at rest. Vzz is the tensor's principal value of largest size. A coupling is the size of eQVzz/h, for the isotope's tabulated quadrupole moment Q (Stone, IAEA, INDC(NDS)-0833, 2021)."], "caution": "Some of these results are doubtful; see the notes after them.", "structure": {"cell": {"a": 4.389, "c": 13.662}, "sites": [["Li", "6c", 0, 0, 0.1961], ["Ag", "3a", 0, 0, 0], ["Al", "6c", 0, 0, 0.3966]], "relaxed_in": "r²SCAN", "starting_structure": "a calculated one from the Alexandria database"}, "values": {"sites": {"Li": {"Vzz_1e21_V_per_m2": -0.05, "asymmetry": 0.0, "isotope": "7Li", "quadrupole_coupling_size_MHz": 0.045, "highest_NQR_line_MHz": 0.023}, "Ag": {"Vzz_1e21_V_per_m2": 1.9, "asymmetry": 0.0}, "Al": {"Vzz_1e21_V_per_m2": 0.79, "asymmetry": 0.0, "Vzz_axis": "along c (along its bonds to Al and Li)", "isotope": "27Al", "quadrupole_coupling_size_MHz": 2.8, "highest_NQR_line_MHz": 0.84}}}, "ground_state": {"method": "r²SCAN", "program": "dft", "energy_above_hull_meV_per_atom": 0, "magnetic_order": "none"}, "notes_on_the_results": {"notes": ["By Löwdin's projections, Al's p orbital along the axis of Vzz holds 0.83 electrons, and the two across it 0.95 each on average. These counts move charge from anions to cations, so they compare only between sites with like neighbours, and to about 0.03 electron. In our tests an imbalance of under 0.2 electron followed the gradient poorly.", "At Li and Ag, a coarser mesh of k-points may change the gradient by up to a quarter, or by 0.04 × 10²¹ V/m² where it is small."]}, "run_times": {"this_property": ["r²SCAN single point with electric field gradients (5 atoms, 5,400 k-points): 8 s on 16 vCPUs (Intel Xeon).", "r²SCAN single point with electric field gradients (5 atoms, 2,700 k-points): 6 s on 4 vCPUs (AMD EPYC).", "r²SCAN single point (5 atoms, 11×11×11 k-mesh): 5 s on 4 vCPUs (AMD EPYC).", "Together these used 2.9 vCPU-minutes."]}}